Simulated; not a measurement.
{"formula": "Li2Cu2TeO6", "space_group": "C2/m", "property": "relaxed structure and formation energy", "method": {"name": "r²SCAN", "program": "dft", "known_error": "On oxides and halides in our tests, it missed measured formation enthalpies by 0.07 eV per atom and volumes by 1% on average. Its competing phases and elements may have used any of our builds. Put on one zero, their energies agreed within 0.13 meV per atom in nine of ten, but about one magnetic run in fifty ended in another state."}, "notes": ["A learned potential took the relaxation's first steps, and DFT finished it. No distortion of lower symmetry was looked for, except any that an order of spins or orbitals brings, so the crystal may be unstable against one.", "The values with spin–orbit coupling rest on a further run, with no atom moved and the spins started along c. All the others leave it out.", "The hull is built from a list of measured and predicted phases of these elements, in the same method. Most of those were relaxed by a learned potential and then loosely by DFT, which in a few left the potential's cell as it was.", "In our tests the cohesive energies of 22 transition metals missed by 0.4 eV per atom on average, and a compound carries its elements' errors in proportion.", "A label such as O1 counts that element's sites, in the structure's order.", "The formation energy is relative to bcc Li, fcc Cu, trigonal Te and O₂ molecules.", "Our list of phases has no other structure of this formula, so none was compared.", "Its gap is called direct or indirect in the zone of the magnetic cell, which is twice as large as the crystal's primitive cell and folds its bands.", "r²SCAN can choose the wrong magnetic order, or give one to a crystal that really has none."], "caution": "Some of these results are doubtful; see the notes after them.", "values": {"formation_energy_eV_per_atom": -1.333, "energy_above_hull_meV_per_atom": 16, "cohesive_energy_eV_per_atom": 4.08, "band_gap_eV": 1.61, "gap_is_direct": false, "least_direct_gap_eV": 1.67, "density_g_per_cm3": 5.14, "volume_Å3_per_atom": 10.71, "magnetic_order": "antiferromagnetic", "kind_of_order_is_decided_in_this_method": true, "net_moment_μB_per_formula_unit": 0.0, "formation_energy_with_spin_orbit_eV_per_atom": -1.327, "band_gap_with_spin_orbit_eV": 1.6, "dimensions_of_bonding": 3, "is_polar": false, "nearest_neighbours_Å": {"Te–O": 1.93, "Cu–O": 1.95, "Li–O": 2.04}, "neighbours": {"Li": "6 O (2 at 2.04, 2 at 2.12 and 2 at 2.39 Å) [LiO₆ octahedron, uneven bonds, angles 74 to 111°]", "Cu": "6 O (2 at 1.95, 2 at 1.97 and 2 at 2.59 Å)", "Te": "6 O (4 at 1.93 and 2 at 1.97 Å) [TeO₆ octahedron, angles 84 to 96°]", "O1": "2 Cu at 1.97 Å, 1 Te at 1.97 Å and 2 Li at 2.39 Å", "O2": "1 Te at 1.93 Å, 2 Cu at 1.95 and 2.59 Å and 2 Li at 2.04 and 2.12 Å"}, "shortest_distances_of_other_pairs_Å": {"Cu–Cu": 2.81, "Cu–Te": 2.89, "Li–Cu": 2.92, "Li–Li": 2.97}, "lowest_mixture_of_other_formulas": [{"formula": "Li2TeO4", "space_group": "P4_122", "share_of_atoms": 0.636, "formation_energy_eV_per_atom": -1.68, "structure_is_from": "the Materials Project"}, {"formula": "CuO", "space_group": "C2/c", "share_of_atoms": 0.364, "formation_energy_eV_per_atom": -0.771, "structure_is_from": "the Materials Project"}], "energy_above_that_mixture_meV_per_atom": 16}, "structure": {"cell": {"a": 5.685, "b": 8.59, "c": 5.356, "beta": 115.76}, "sites": [["Li", "4g", 0, 0.1999, 0], ["Cu", "4h", 0, 0.3366, 0.5], ["Te", "2c", 0, 0, 0.5], ["O", "4i", 0.2374, 0, 0.3202], ["O", "8j", 0.1936, 0.1662, 0.7444]], "relaxed_in": "r²SCAN", "before_relaxation": {"source": "a calculated one from the Materials Project", "space_group": "C2/m", "cell": {"a": 5.804, "b": 8.676, "c": 5.455, "beta": 116.37}, "sites": [["Li", "4g", 0, 0.1907, 0], ["Cu", "4h", 0, 0.3361, 0.5], ["Te", "2c", 0, 0, 0.5], ["O", "4i", 0.2371, 0, 0.3231], ["O", "8j", 0.1894, 0.1662, 0.7464]]}}, "notes_on_the_results": {"notes": ["Through its 6 O, Li shares edges with 3 Li, 4 Cu and 2 Te, and corners with 4 Cu and 2 Te. Through its 6 O, Cu shares edges with 4 Li, 3 Cu and 3 Te, and corners with 4 Li. Through its 6 O, Te shares edges with 4 Li and 6 Cu, and corners with 4 Li.", "The relaxed crystal is itself among the listed phases, one from the Materials Project, and the Materials Project or the COD lists a sample in its space group.", "Without a U, the gap in r²SCAN of a compound with moments on an open d shell can be several times too narrow."]}, "run_times": {"relaxation_and_ground_state": ["r²SCAN single point, 14 runs: from 5 s (11 atoms, 84 k-points, light settings) to 17 s (22 atoms, 48 k-points, spin-polarised, light settings) on 4 vCPUs (AMD EPYC), summing to 2.9 min.", "r²SCAN single point, 7 runs (spin-polarised): from 8 s (22 atoms, 48 k-points, light settings) to 35 s (22 atoms, 168 k-points) on 16 vCPUs (AMD EPYC), summing to 92 s.", "r²SCAN relaxation, 2 runs (spin-polarised): 9 s (11 atoms, 84 k-points, 6 steps) and 34 s (22 atoms, 168 k-points, 4 steps) on 16 vCPUs (AMD EPYC).", "r²SCAN single point with band energies, 4 runs (22 atoms, spin-polarised): from 10 s (32 k-points, bands at 17 k-points) to 45 s (168 k-points, bands at 144 k-points) on 16 vCPUs (AMD EPYC), summing to 2.1 min.", "r²SCAN+SOC single point with band energies (22 atoms, 32 k-points, bands at 17 k-points): 1.7 min on 16 vCPUs (AMD EPYC).", "Together these used 1.8 vCPU-hours."]}}